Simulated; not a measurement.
{"series": "Rh(MeCp)(chd)* → Rh(chd)* + (MeCp)* (MeCp is methylcyclopentadienyl, C6H7) (chd is 1,3-cyclohexadiene, C6H8) on Rh(111)", "what_changes": "the layer that covers the face", "about": "These values are gathered from the members' own records, and the series may have further members that aren't given here. A pair of members is compared in the methods that have both. The methods disagree on it if two put it in opposite orders, each by more than any stated margin, and it's otherwise too close to tell if one is within that margin. Signs are counted likewise. A percentage is null where the mean size is within the margin. Agreement between methods doesn't show that they're right.", "quantities": [{"quantity": "the top above the free molecule, in eV", "methods_and_checks": ["Plane-wave PAW DFT. rev-vdW-DF2 made the structures and vibrations, from starts that learned potentials proposed, and r²SCAN+rVV10, optB88-vdW and RPBE are single points on those structures. optB88-vdW is close kin to rev-vdW-DF2, so their agreement shows little. RPBE has no dispersion, so it binds large fragments too weakly, to the slab and to each other. A star marks what is adsorbed. Energies are electronic, with no zero-point energy unless they say so. PET-MAD ran with D3 dispersion. A covered cell keeps its whole layer, and no barrier to getting through that is counted. Against 15 barriers of small molecules on Ru, Rh, Ir and NiAl, derived from measurements (three are those of functionals that match molecular beams, one of them RPBE), the mean absolute error was 0.41 eV (46% of the mean size) in rev-vdW-DF2, 0.50 (55%) in r²SCAN+rVV10, 0.35 (39%) in optB88-vdW and 0.16 (18%) in RPBE. On average rev-vdW-DF2 put the 7 from the gas 0.56 eV (77%) too low, the 5 splittings on the surface 0.29 eV (31%) too low and the 3 recombinations 0.28 eV (22%) too high. In rev-vdW-DF2, 29 differences between them of over 0.2 eV (0.87 on average) were 58% off, and 86% had the right sign. So rev-vdW-DF2 missed our pass mark (0.2 eV and 25%, with differences under 50% off and 85% right in sign). RPBE met it. Trends between faces are barely tested. No measured case had a halogen, a precursor or a large ligand, or was on Mo or a silicide. That check is of clean faces. Among spectators only two values were checked, water's binding among O on Ru and CO's barrier to burning among O on Rh (with 0.44 of a layer, against the measured 0.5), and the mean absolute error was 0.18 eV (20% of the mean size) in rev-vdW-DF2, 0.33 (37%) in r²SCAN+rVV10, 0.18 (21%) in optB88-vdW and 0.27 (30%) in RPBE. These are too few for a pass."], "members": [{"member": "(MeCp)*, 2 in the cell, or 1.3 a nm² (MeCp is methylcyclopentadienyl, C6H7)", "note": "The saddle's mode hardly changes the reacting Rh–C distance, so it's mainly another motion, such as a turn, a slide or an approach to the slab. Its own record lists doubts.", "r²SCAN+rVV10": -0.77, "optB88-vdW": -0.48, "RPBE": 1.86}, {"member": "NH*, 9 in the cell, or 5.7 a nm²", "note": "Its own record lists doubts.", "rev-vdW-DF2": 0.66, "r²SCAN+rVV10": 0.38, "optB88-vdW": 0.38, "RPBE": 2.83}, {"member": "CO*, 12 in the cell, or 7.6 a nm²", "note": "The saddle's mode hardly changes the reacting Rh–C distance, so it's mainly another motion, such as a turn, a slide or an approach to the slab. Its own record lists doubts.", "rev-vdW-DF2": -1.72, "r²SCAN+rVV10": -2.31, "optB88-vdW": -1.77, "RPBE": 1.35}, {"member": "O*, 12 in the cell, or 7.6 a nm²", "note": "Its own record lists doubts. ", "r²SCAN+rVV10": -0.34, "optB88-vdW": -0.46, "RPBE": 1.89}]}]}